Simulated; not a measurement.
{"formula": "Y2Si2O7", "space_group": "P2_1/m", "property": "phonon spectrum", "method": {"name": "harmonic phonons by finite displacements in r²SCAN", "program": "The DFT code for the forces and phonopy 4.13 for the interpolation, with our own scripts for the force constants and sums", "known_error": "In our tests of r²SCAN on insulators without moments, the highest optical frequency at Γ, without any longitudinal shift, was typically 1.3% from the measured one (91 crystals) and the entropy at 298 K 1.2% (62), with nine in ten within about 6 and 4%, but one soft polar mode was 30% too low."}, "notes": ["The force constants are from frozen waves at 12 distinct wavevectors, on a superlattice that is at least 14 Å across.", "The LO–TO splitting is from Born charges and ε∞ found by perturbation theory with r²SCAN.", "The optical frequencies at Γ are without the shift of the longitudinal modes.", "The sums over the modes are given whether or not the crystal survives to each temperature, and leave out anharmonicity and thermal expansion.", "An instability between the calculated wavevectors could be missed, as could a weak one to a uniform strain.", "The Debye temperature is that of a Debye spectrum with the same mean frequency, and can lie far from the usual one, which rests on the sound waves.", "The dispersion's lines are in the reciprocal axes of the conventional cell, and run from Γ up to the wave that doubles the primitive cell. A point with * is interpolated, which is least sure for the lowest branches, and can make a real mode imaginary. At ζ = 0 the longitudinal modes have their shift for that direction.", "Wavevectors q are in the reciprocal axes of the conventional cell.", "The remaining notes are on the crystal's structure and ground state.", "A real form can lie above another if it is made at high pressure or temperature. DFT can also misrank two forms, as r²SCAN puts rutile above anatase, and hcp Co above bcc.", "The gap in r²SCAN is typically 20 to 30% too narrow, by our tests."], "caution": "The crystal's structure or ground state is in some doubt; see the notes after the results.", "structure": {"cell": {"a": 5.039, "b": 8.074, "c": 7.342, "beta": 108.82}, "sites": [["Y", "4f", 0.2296, 0.0079, 0.2521], ["Si", "2e", 0.1532, 0.25, 0.5732], ["Si", "2e", 0.7131, 0.25, 0.1326], ["O", "2e", 0.4279, 0.25, 0.1856], ["O", "2e", 0.9288, 0.25, 0.6872], ["O", "2e", 0.9897, 0.25, 0.3354], ["O", "4f", 0.2173, 0.5847, 0.9663], ["O", "4f", 0.3305, 0.0805, 0.5934]], "relaxed_in": "r²SCAN", "starting_structure": "a calculated one from the Materials Project"}, "values": {"has_imaginary_modes": false, "highest_frequency_cm-1": 1106, "optical_frequencies_at_gamma_cm-1": [108, 111, 128, 149, 152, 168, 173, 181, 186, 193, 196, 199, 203, 205, 206, 231, 232, 235, 242, 248, 256, 270, 274, 278, 284, 289, 324, 337, 364, 368, 370, 389, 392, 394, 421, 429, 431, 437, 448, 474, 491, 510, 511, 524, 535, 576, 593, 635, 638, 845, 854, 915, 917, 956, 961, 964, 965, 981, 986, 987, 1017, 1028, 1051], "highest_longitudinal_frequency_at_gamma_cm-1": 1106, "frequencies_at_zone_boundary_cm-1": {"q = (1/2, 0, 1/2)": [56, 80, 104, 113, 123, 129, 136, 150, 165, 172, 175, 182, 184, 199, 200, 202, 205, 206, 213, 221, 241, 247, 249, 259, 271, 281, 296, 300, 306, 306, 325, 332, 370, 374, 378, 387, 402, 430, 431, 443, 446, 472, 485, 485, 506, 522, 529, 532, 546, 610, 630, 641, 844, 852, 922, 931, 960, 972, 973, 973, 981, 990, 1013, 1015, 1020, 1096], "q = (0, 0, 1/2)": [69, 80, 92, 94, 125, 144, 150, 151, 155, 168, 176, 182, 182, 191, 202, 204, 205, 213, 223, 228, 236, 245, 249, 259, 259, 273, 276, 284, 324, 324, 331, 346, 369, 372, 388, 393, 409, 422, 436, 446, 450, 451, 505, 505, 523, 527, 539, 553, 566, 604, 620, 626, 862, 882, 916, 916, 956, 958, 963, 964, 994, 1011, 1014, 1018, 1028, 1043], "q = (0, 1/2, 0)": [74, 74, 100, 100, 127, 127, 134, 134, 161, 161, 177, 177, 184, 184, 201, 201, 223, 223, 230, 230, 237, 237, 248, 248, 275, 275, 291, 291, 331, 331, 343, 343, 376, 376, 391, 391, 410, 410, 426, 426, 460, 460, 483, 483, 510, 510, 533, 533, 596, 596, 640, 640, 849, 849, 915, 915, 963, 963, 972, 972, 988, 988, 1020, 1020, 1058, 1058], "q = (1/2, 0, 0)": [78, 98, 116, 121, 134, 136, 139, 153, 158, 162, 175, 177, 189, 192, 200, 204, 206, 208, 215, 228, 230, 236, 242, 250, 279, 282, 284, 290, 300, 304, 336, 347, 360, 368, 390, 396, 396, 404, 424, 443, 451, 480, 501, 508, 521, 536, 538, 543, 557, 595, 608, 613, 851, 852, 922, 925, 962, 967, 974, 983, 999, 999, 1000, 1018, 1032, 1066], "q = (1/2, 1/2, 1/2)": [92, 92, 122, 122, 132, 132, 143, 143, 164, 164, 180, 180, 184, 184, 196, 196, 201, 201, 221, 221, 239, 239, 253, 253, 282, 282, 289, 289, 312, 312, 328, 328, 370, 370, 389, 389, 405, 405, 434, 434, 467, 467, 488, 488, 512, 512, 529, 529, 585, 585, 634, 634, 848, 848, 924, 924, 966, 966, 975, 975, 981, 981, 1016, 1016, 1059, 1059], "q = (1/2, 1/2, 0)": [97, 97, 117, 117, 143, 143, 149, 149, 158, 158, 166, 166, 187, 187, 207, 207, 210, 210, 219, 219, 236, 236, 243, 243, 274, 274, 295, 295, 304, 304, 347, 347, 360, 360, 382, 382, 402, 402, 438, 438, 464, 464, 507, 507, 519, 519, 548, 548, 574, 574, 613, 613, 851, 851, 922, 922, 969, 969, 973, 973, 998, 998, 1015, 1015, 1044, 1044], "q = (0, 1/2, 1/2)": [99, 99, 108, 108, 118, 118, 146, 146, 155, 155, 186, 186, 196, 196, 200, 200, 214, 214, 221, 221, 235, 235, 248, 248, 259, 259, 295, 295, 312, 312, 350, 350, 370, 370, 381, 381, 419, 419, 446, 446, 453, 453, 503, 503, 507, 507, 541, 541, 602, 602, 623, 623, 862, 862, 913, 913, 959, 959, 975, 975, 1000, 1000, 1013, 1013, 1039, 1039]}, "dispersion_cm-1": {"(ζ, 0, 0)": {"ζ = 0": [0, 0, 0, 108, 111, 128, 149, 152, 168, 173, 181, 186, 193, 196, 199, 203, 205, 218, 231, 233, 235, 242, 256, 258, 274, 278, 284, 289, 317, 334, 337, 364, 368, 370, 389, 392, 394, 429, 431, 433, 445, 448, 491, 495, 511, 524, 534, 535, 576, 593, 635, 644, 854, 861, 915, 920, 956, 961, 964, 979, 981, 986, 1010, 1017, 1051, 1082], "ζ = 1/4": [70, 73, 96, 99, 118, 130, 146, 156, 167, 168, 181, 182, 186, 191, 198, 201, 210, 214, 220, 225, 233, 239, 244, 253, 274, 282, 287, 302, 302, 330, 333, 344, 365, 368, 383, 389, 409, 409, 426, 444, 448, 468, 498, 501, 515, 524, 537, 540, 564, 597, 623, 629, 852, 856, 919, 922, 958, 964, 969, 980, 984, 996, 1016, 1020, 1032, 1075], "ζ = 1/2": [78, 98, 116, 121, 134, 136, 139, 153, 158, 162, 175, 177, 189, 192, 200, 204, 206, 208, 215, 228, 230, 236, 242, 250, 279, 282, 284, 290, 300, 304, 336, 347, 360, 368, 390, 396, 396, 404, 424, 443, 451, 480, 501, 508, 521, 536, 538, 543, 557, 595, 608, 613, 851, 852, 922, 925, 962, 967, 974, 983, 999, 999, 1000, 1018, 1032, 1066]}, "(0, ζ, 0)": {"ζ = 0": [0, 0, 0, 108, 111, 128, 149, 152, 168, 173, 181, 186, 193, 196, 203, 205, 206, 214, 231, 232, 235, 246, 248, 256, 270, 274, 278, 289, 324, 337, 350, 364, 368, 370, 389, 393, 394, 421, 429, 437, 448, 450, 474, 491, 510, 511, 535, 535, 593, 610, 635, 638, 845, 854, 915, 917, 960, 964, 965, 981, 986, 987, 1017, 1028, 1051, 1062], "ζ = 1/4*": [39, 53, 72, 100, 117, 128, 137, 152, 166, 173, 179, 180, 184, 191, 202, 204, 215, 216, 232, 233, 236, 243, 243, 258, 270, 274, 285, 290, 326, 336, 345, 353, 371, 376, 389, 393, 400, 420, 428, 428, 454, 456, 477, 488, 510, 511, 533, 534, 593, 605, 638, 639, 846, 853, 915, 917, 961, 964, 967, 978, 987, 987, 1018, 1025, 1054, 1061], "ζ = 1/2": [74, 74, 100, 100, 127, 127, 134, 134, 161, 161, 177, 177, 184, 184, 201, 201, 223, 223, 230, 230, 237, 237, 248, 248, 275, 275, 291, 291, 331, 331, 343, 343, 376, 376, 391, 391, 410, 410, 426, 426, 460, 460, 483, 483, 510, 510, 533, 533, 596, 596, 640, 640, 849, 849, 915, 915, 963, 963, 972, 972, 988, 988, 1020, 1020, 1058, 1058]}, "(0, 0, ζ)": {"ζ = 0": [0, 0, 0, 108, 111, 128, 149, 152, 168, 173, 183, 186, 193, 196, 199, 203, 205, 228, 231, 235, 242, 243, 256, 260, 274, 278, 284, 284, 289, 329, 337, 364, 368, 370, 389, 392, 394, 425, 429, 431, 447, 448, 491, 510, 511, 524, 535, 563, 576, 593, 635, 638, 854, 890, 915, 918, 956, 961, 964, 965, 981, 986, 1017, 1025, 1045, 1051], "ζ = 1/4*": [41, 48, 79, 103, 116, 123, 145, 149, 171, 176, 183, 186, 186, 195, 199, 200, 203, 225, 225, 229, 241, 242, 250, 259, 271, 274, 279, 283, 303, 326, 342, 352, 367, 373, 387, 391, 411, 411, 440, 443, 444, 448, 501, 509, 517, 524, 531, 562, 570, 600, 627, 633, 857, 887, 915, 918, 956, 960, 963, 965, 990, 991, 1015, 1027, 1040, 1044], "ζ = 1/2": [69, 80, 92, 94, 125, 144, 150, 151, 155, 168, 176, 182, 182, 191, 202, 204, 205, 213, 223, 228, 236, 245, 249, 259, 259, 273, 276, 284, 324, 324, 331, 346, 369, 372, 388, 393, 409, 422, 436, 446, 450, 451, 505, 505, 523, 527, 539, 553, 566, 604, 620, 626, 862, 882, 916, 916, 956, 958, 963, 964, 994, 1011, 1014, 1018, 1028, 1043]}}, "density_of_states": {"bin_width_cm-1": 100, "percent_of_modes": [3, 19, 20, 12, 11, 10, 4, 0, 3, 12, 6, 0]}, "mean_frequency_cm-1": 452, "mean_frequency_by_element_cm-1": {"Y": 185, "Si": 595, "O": 488}, "debye_temperature_of_the_mean_frequency_K": 867, "widest_gap_cm-1": 200, "branch_groups": [{"branches": 52, "range_cm-1": [0, 644], "kinetic_energy_percent": {"O": 62, "Y": 23, "Si": 15}}, {"branches": 2, "range_cm-1": [844, 903], "kinetic_energy_percent": {"O": 87, "Si": 13}}, {"branches": 2, "range_cm-1": [913, 931], "kinetic_energy_percent": {"O": 85, "Si": 15}}, {"branches": 10, "range_cm-1": [955, 1106], "kinetic_energy_percent": {"O": 64, "Si": 36}}], "zero_point_energy_meV_per_atom": 84.1, "vibrational_free_energy_meV_per_atom": {"50 K": 84, "100 K": 83, "200 K": 76, "298 K": 62, "600 K": -13, "1000 K": -165}, "vibrational_entropy_J_per_K_mol_atoms": {"50 K": 0.8, "100 K": 3.6, "200 K": 10.5, "298 K": 16.6, "600 K": 30.4, "1000 K": 42.2}, "isochoric_heat_capacity_J_per_K_mol_atoms": {"50 K": 2.0, "100 K": 6.7, "200 K": 13.3, "298 K": 17.1, "600 K": 22.0, "1000 K": 23.8}, "isochoric_specific_heat_at_298_K_J_per_g_K": 0.542, "mean_on_site_force_constant_N_per_m": {"Y": 224, "Si": 751, "O": 303}, "rms_displacement_along_one_axis_at_298_K_Å": {"Y": 0.068, "Si": 0.064, "O": 0.084}, "rms_displacement_along_one_axis_at_0_K_Å": {"Y": 0.036, "Si": 0.04, "O": 0.056}, "rms_displacement_by_axis_at_298_K_Å": {"Y": {"a": 0.074, "b": 0.064, "c": 0.069}, "Si": {"a": 0.061, "b": 0.067, "c": 0.062}, "O": {"a": 0.083, "b": 0.084, "c": 0.084}}}, "ground_state": {"method": "r²SCAN", "program": "dft", "energy_above_hull_meV_per_atom": 6, "magnetic_order": "none"}, "notes_on_the_results": {"notes": ["The zone's boundary is listed only where a wave doubles the cell. The softest mode there has 68% of its kinetic energy on Y and 24% on O. Y moves furthest.", "The remaining notes are on the crystal's structure and ground state.", "The crystal lies 6 meV per atom above another structure of this formula, a measured one (COD 2013549) in space group C2/m."]}, "run_times": {"this_property": ["r²SCAN single point (22 atoms, 64 k-points): 20 s on 4 vCPUs (AMD EPYC).", "r²SCAN single point, 237 runs: from 7 s (22 atoms, 64 k-points) to 54 s (88 atoms, 16 k-points) on 16 vCPUs (AMD EPYC), summing to 91 min.", "r²SCAN DFPT permittivity and Born charges with their ground state (22 atoms, 36 k-points, further k-points of its own for the field's response): 42 s on 4 vCPUs (Intel Xeon 6975P-C).", "phonopy, phonon spectrum and thermal properties from given force constants (22 atoms): 8 s on 4 vCPUs (AMD EPYC).", "phonopy, phonon density of states from given force constants (22 atoms): 5 s on 4 vCPUs (AMD EPYC).", "phonopy, phonon dispersion from given force constants (22 atoms): 2 s on 4 vCPUs (AMD EPYC).", "Together these used 24 vCPU-hours."]}}